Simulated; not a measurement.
{"formula": "MgCrV(PO4)2F2", "space_group": "P1", "property": "electric field gradients and quadrupole couplings", "method": {"name": "r²SCAN+U (U = 1 eV on Cr and 1 eV on V)", "program": "dft", "known_error": "In our tests on 74 crystals, none a known magnet or with a U, 83 quadrupole couplings lay typically 10% from the measured ones, but small ones can be far off, and in four salts with nearly degenerate d orbitals Fe's Mössbauer splittings were mostly 1.6 to 3 times too large."}, "notes": ["The gradients are for atoms at rest. Vzz is the tensor's principal value of largest size. A coupling is the size of eQVzz/h, for the isotope's tabulated quadrupole moment Q (Stone, IAEA, INDC(NDS)-0833, 2021). A site's number counts its element's sites in the structure's order.", "The gradients are those of the magnetic state, whose order, uneven filling of the orbitals or slight distortion can give a site a gradient or an asymmetry that the structure's symmetry forbids. Where it makes a site's atoms differ, the largest is given. An NQR line leaves out the hyperfine field of that order, which would split it.", "The remaining notes are on the crystal's structure and ground state.", "In our tests on oxides, the gap in r²SCAN with a U missed measured ones by 0.5 eV on average, and was about as often too wide as too narrow.", "r²SCAN+U can choose the wrong magnetic order, or give one to a crystal that really has none."], "caution": "Some of these results are doubtful; see the notes after them.", "structure": {"cell": {"a": 5.166, "b": 5.325, "c": 7.233, "alpha": 107.34, "beta": 108.83, "gamma": 97.82}, "sites": [["Mg", "1a", 0, 0, 0], ["Cr", "1a", 0.2669, 0.6081, 0.6738], ["V", "1a", 0.2713, 0.6195, 0.1935], ["P", "1a", 0.5801, 0.2586, 0.9411], ["P", "1a", 0.9351, 0.9739, 0.422], ["O", "1a", 0.0242, 0.8369, 0.5816], ["O", "1a", 0.1062, 0.9259, 0.2744], ["O", "1a", 0.3585, 0.2667, 0.0442], ["O", "1a", 0.5359, 0.4222, 0.8007], ["O", "1a", 0.5786, 0.9569, 0.8346], ["O", "1a", 0.6272, 0.8459, 0.2657], ["O", "1a", 0.8893, 0.3612, 0.1059], ["O", "1a", 0.9704, 0.2751, 0.5273], ["F", "1a", 0.141, 0.6836, 0.9134], ["F", "1a", 0.3952, 0.548, 0.4525]], "relaxed_in": "r²SCAN+U (U = 1 eV on Cr and 1 eV on V)", "starting_structure": "a calculated one from the Materials Project"}, "values": {"sites": {"Mg": {"Vzz_1e21_V_per_m2": -1.52, "asymmetry": 0.71, "isotope": "25Mg", "quadrupole_coupling_size_MHz": 7.3, "highest_NQR_line_MHz": 2.03}, "Cr": {"Vzz_1e21_V_per_m2": 3.28, "asymmetry": 0.21, "isotope": "53Cr", "quadrupole_coupling_size_MHz": 11.9, "highest_NQR_line_MHz": 5.99}, "V": {"Vzz_1e21_V_per_m2": -6.46, "asymmetry": 0.74, "Vzz_axis": "at 66° to its shortest bond (to O)", "isotope": "51V", "quadrupole_coupling_size_MHz": 8.13, "highest_NQR_line_MHz": 1.64}, "P1": {"Vzz_1e21_V_per_m2": -2.4, "asymmetry": 0.6}, "P2": {"Vzz_1e21_V_per_m2": 2.71, "asymmetry": 0.61}, "O1": {"Vzz_1e21_V_per_m2": 10.3, "asymmetry": 0.39, "isotope": "17O", "quadrupole_coupling_size_MHz": 6.35, "highest_NQR_line_MHz": 1.85}, "O2": {"Vzz_1e21_V_per_m2": 8.87, "asymmetry": 0.47, "isotope": "17O", "quadrupole_coupling_size_MHz": 5.49, "highest_NQR_line_MHz": 1.58}, "O3": {"Vzz_1e21_V_per_m2": 9.56, "asymmetry": 0.54, "isotope": "17O", "quadrupole_coupling_size_MHz": 5.92, "highest_NQR_line_MHz": 1.69}, "O4": {"Vzz_1e21_V_per_m2": 10.0, "asymmetry": 0.05, "isotope": "17O", "quadrupole_coupling_size_MHz": 6.2, "highest_NQR_line_MHz": 1.86}, "O5": {"Vzz_1e21_V_per_m2": 9.25, "asymmetry": 0.56, "isotope": "17O", "quadrupole_coupling_size_MHz": 5.73, "highest_NQR_line_MHz": 1.63}, "O6": {"Vzz_1e21_V_per_m2": 9.4, "asymmetry": 0.2, "isotope": "17O", "quadrupole_coupling_size_MHz": 5.82, "highest_NQR_line_MHz": 1.73}, "O7": {"Vzz_1e21_V_per_m2": 9.63, "asymmetry": 0.14, "isotope": "17O", "quadrupole_coupling_size_MHz": 5.96, "highest_NQR_line_MHz": 1.78}, "O8": {"Vzz_1e21_V_per_m2": 10.3, "asymmetry": 0.3, "isotope": "17O", "quadrupole_coupling_size_MHz": 6.35, "highest_NQR_line_MHz": 1.87}, "F1": {"Vzz_1e21_V_per_m2": -7.68, "asymmetry": 0.93}, "F2": {"Vzz_1e21_V_per_m2": 10.7, "asymmetry": 0.5}}}, "ground_state": {"method": "r²SCAN+U", "program": "dft", "energy_above_hull_meV_per_atom": 42, "magnetic_order": "ferromagnetic", "kind_of_order_is_decided_in_this_method": false}, "notes_on_the_results": {"notes": ["By Löwdin's projections, V's d orbitals hold 3.17 electrons, and dxy + dx²−y² − (dxz + dyz)/2 − dz² is −0.57, with z along the axis of Vzz. These counts move charge from anions to cations, so they compare only between sites with like neighbours, and to about 0.03 electron. A positive imbalance makes Vzz more positive, but uneven p orbitals, which aren't counted, often outweigh it.", "Where the asymmetry is near 1, Vzz's sign and axis say little.", "The remaining notes are on the crystal's structure and ground state.", "The magnetic order is undecided, since the lowest states are too close to rank with confidence.", "The gap depends on the order: in r²SCAN+U and on the same k-points, another state, with opposed spins and no net moment, has a gap that is 0.06 eV wider.", "The electrons with a U may settle in several states, and this is the lowest that a search found in this cell."]}, "run_times": {"this_property": ["r²SCAN+U single point with electric field gradients (15 atoms, 270 k-points, spin-polarised): 60 s on 16 vCPUs (AMD EPYC).", "r²SCAN+U single point (15 atoms, 270 k-points, spin-polarised): 74 s on 16 vCPUs (AMD EPYC).", "Together these used 36 vCPU-minutes."]}}